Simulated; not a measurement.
{"formula": "Ce2Rh3Ge5", "space_group": "Ibam", "property": "relaxed structure and formation energy", "method": {"name": "r²SCAN", "program": "dft", "known_error": "On alloys and other crystals with few anions or none in our tests, it missed measured formation enthalpies by 0.05 eV per atom and volumes by 1.5% on average. Its competing phases and elements may have used any of our builds. Put on one zero, their energies agreed within 0.13 meV per atom in nine of ten, but about one magnetic run in fifty ended in another state."}, "notes": ["A learned potential took the relaxation's first steps, and DFT finished it. No distortion of lower symmetry was looked for, except any that an order of spins or orbitals brings, so the crystal may be unstable against one.", "The hull is built from a list of measured and predicted phases of these elements, in the same method. Most of those were relaxed by a learned potential and then loosely by DFT, which in a few left the potential's cell as it was.", "In our tests the cohesive energies of 22 transition metals missed by 0.4 eV per atom on average, and a compound carries its elements' errors in proportion.", "The states at the Fermi level are averaged over about 0.1 eV.", "A label such as Rh1 counts that element's sites, in the structure's order.", "The formation energy is relative to fcc Ce, fcc Rh and diamond Ge.", "Our list of phases has no other structure of this formula, so none was compared.", "r²SCAN leaves the 4f electron of trivalent Ce at the Fermi level, which can make an insulator a metal. A partly filled 4f shell has several states in r²SCAN, and a calculation can end in one that is up to 0.1 eV per atom above the lowest.", "r²SCAN can give a metal moments that are too large, or that the real one lacks, and can choose the wrong order.", "The moment on Ce is the spin alone, without the orbital moment, which opposes the spin and is usually larger."], "caution": "Some of these results are doubtful; see the notes after them.", "structure": {"cell": {"a": 10.117, "b": 12.013, "c": 6.058}, "sites": [["Ce", "8j", 0.231, 0.3671, 0], ["Rh", "4a", 0, 0, 0.25], ["Rh", "8j", 0.1077, 0.6409, 0], ["Ge", "4b", 0.5, 0, 0.25], ["Ge", "8g", 0, 0.2235, 0.25], ["Ge", "8j", 0.158, 0.1002, 0]], "relaxed_in": "r²SCAN", "before_relaxation": {"source": "a calculated one from the Materials Project", "space_group": "Ibam", "cell": {"a": 10.15, "b": 12.013, "c": 6.094}, "sites": [["Ce", "8j", 0.2318, 0.3665, 0], ["Rh", "4a", 0, 0, 0.25], ["Rh", "8j", 0.1079, 0.6402, 0], ["Ge", "4b", 0.5, 0, 0.25], ["Ge", "8g", 0, 0.2236, 0.25], ["Ge", "8j", 0.1593, 0.1006, 0]]}}, "values": {"formation_energy_eV_per_atom": -0.864, "energy_above_hull_meV_per_atom": 0, "cohesive_energy_eV_per_atom": 5.23, "band_gap_eV": 0.0, "states_at_fermi_level_per_eV_per_atom": 0.69, "unenhanced_sommerfeld_coefficient_mJ_per_K2_per_mol_of_atoms": 1.62, "density_g_per_cm3": 8.59, "volume_Å3_per_atom": 18.41, "magnetic_order": "ferrimagnetic", "kind_of_order_is_decided_in_this_method": false, "net_moment_μB_per_formula_unit": 0.23, "dimensions_of_bonding": 3, "is_polar": false, "nearest_neighbours_Å": {"Rh–Ge": 2.42, "Ce–Ge": 3.02}, "neighbours": {"Ce": "10 Ge at 3.02 to 3.30 Å and 7 Rh at 3.17 to 3.52 Å", "Rh1": "6 Ge (4 at 2.51 and 2 at 2.69 Å), 2 Rh at 3.03 Å and 4 Ce at 3.50 Å", "Rh2": "5 Ge (1 at 2.42, 2 at 2.48 and 2 at 2.52 Å) and 5 Ce at 3.17 to 3.52 Å", "Ge1": "4 Rh at 2.52 Å, 2 Ge at 3.03 Å and 4 Ce at 3.21 Å", "Ge2": "3 Rh (2 at 2.48 and 1 at 2.69 Å), 2 Ge at 2.65 Å and 4 Ce (2 at 3.28 and 2 at 3.30 Å) [2 more Ge at 3.03 Å]", "Ge3": "3 Rh (1 at 2.42 and 2 at 2.51 Å), 2 Ge at 2.65 Å and 4 Ce (1 at 3.02, 2 at 3.25 and 1 at 3.29 Å)"}, "lowest_mixture_of_other_formulas": [{"formula": "CeRhGe3", "space_group": "I4mm", "share_of_atoms": 0.5, "formation_energy_eV_per_atom": -0.754, "structure_is_from": "the Materials Project"}, {"formula": "CeRh2Ge2", "space_group": "I4/mmm", "share_of_atoms": 0.5, "formation_energy_eV_per_atom": -0.933, "structure_is_from": "the Materials Project"}], "energy_above_that_mixture_meV_per_atom": -21}, "measured": ["The measured magnetic order is antiferromagnetic, in a pattern that keeps the crystal's unit cell, at 1.6 K, by neutron diffraction, on a polycrystal (Tripathi et al., arXiv:2602.19221, 2026).", "The measured ordered moment of its Ce atoms is 0.31 μB, at 1.6 K, by neutron diffraction, on a polycrystal (Tripathi et al., arXiv:2602.19221, 2026). In Ce the orbital moment opposes the spin and is often the larger, so the measured moment can't be compared with a calculated spin, and any nearness of the two is chance.", "The measured Néel temperature is 5.5 K, by magnetic susceptibility, on a polycrystal (Hossain et al., Physical Review B, 1999).", "Another published value of the Néel temperature is 4.9 K, by magnetic susceptibility, on a single crystal (Umeo et al., Physical Review B, 2001).", "The measured effective moment of the f ion is 2.6 μB, fitted above 100 K, from a Curie–Weiss fit, on a polycrystal (Hossain et al., Physical Review B, 1999).", "The measured Sommerfeld coefficient is 206 mJ/K² per mole of formula units, in the antiferromagnetic state, from 1.8 to 4.0 K, from the heat capacity, on a polycrystal (Hossain et al., Physical Review B, 1999).", "A real order can be non-collinear, or repeat over a longer distance than any of the few arrangements that are calculated.", "An ordered moment that is measured by neutrons includes the orbital part, and in an antiferromagnet is lowered by zero-point fluctuations of the spins, while a calculated one is the spin within a sphere.", "Measured: Sommerfeld coefficient 44 mJ/(K²·mol of atoms) (low-temperature value, ambient pressure).", "Measured: Sommerfeld coefficient 20.6 mJ/(K² mol of atoms) (in the antiferromagnetic state, from 1.8 to 4.0 K, from the heat capacity, on a polycrystal)."], "notes_on_the_results": {"notes": ["The relaxed crystal is itself among the listed phases, one from the Materials Project, and the Materials Project or the COD lists a sample in its space group.", "The magnetic order is undecided, since the lowest states are too close to rank with confidence."]}, "run_times": {"relaxation_and_ground_state": ["r²SCAN single point (20 atoms, 32 k-points, spin-polarised): 60 s on 4 vCPUs (AMD EPYC).", "r²SCAN single point, 24 runs: from 10 s (20 atoms, 144 k-points, light settings) to 5.8 min (40 atoms, 128 k-points, spin-polarised) on 16 vCPUs (AMD EPYC), summing to 35 min.", "r²SCAN relaxation (20 atoms, 96 k-points, spin-polarised, 5 steps): 52 s on 16 vCPUs (AMD EPYC).", "r²SCAN single point, with its SCF unconverged (40 atoms, 128 k-points, spin-polarised): 31 min on 16 vCPUs (AMD EPYC).", "r²SCAN single point (40 atoms, 128 k-points, spin-polarised): 61 min on 32 vCPUs (Intel Xeon).", "r²SCAN single point with band energies (20 atoms, 256 k-points, bands at 122 k-points, spin-polarised): 2.6 min on 16 vCPUs (AMD EPYC).", "Together these used 51 vCPU-hours."]}}